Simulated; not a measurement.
{"formula": "CaNiSb", "space_group": "Pnma", "property": "orbital make-up of the electronic states", "method": {"name": "r²SCAN, with Löwdin's projections of the states", "program": "our DFT code", "known_error": "In our tests on 61 crystals, our DFT code and VASP agreed within 0.05 eV on a centre and 1 point on a share nine times in ten, but another choice of orbitals often changes a share by 10 to 60% of itself, and typically moves a centre by 0.1 eV, or by 0.3 for an early metal's d and 0.7 for a metal's p."}, "notes": ["Our DFT code projects the states on free atoms' orbitals, made orthogonal by Löwdin's method, and our own script averages over energy, so counts and shares are approximate.", "A shell's centre is the mean energy of the middle 80% of its filled states, over all its element's atoms, and its marks are the means around their 10% and 90% points. Its count includes its share of the bonds, so a formally empty shell has one too.", "Energies are from the Fermi level, and states are counted down to −12 eV, or −17 for Sb 5s and Sb 5p. A shell may have gaps between its marks, so its centre is a mean and needn't be a level. Weight in a distant band can pull a mark far out, and the centre too.", "Densities of states are of both spins, and are converged to about 5%, except beside narrow peaks and in dips. Those at the Fermi level are averaged over about 0.1 eV, so beside a steep edge they take in its tail.", "The rest of the states lies in shells that aren't named, such as most elements' outer s, or in no orbital, as between the atoms. Most metals' empty p shells aren't projected on, so their neighbours' counts and shares take in part of that weight.", "The empty d shell of Ca is projected on for the shares, and not for the counts.", "The d shell of Ca is wide enough to take in part of the neighbours' states, so its weight at the Fermi level can be too high.", "These states are calculated without spin–orbit coupling, which would split Sb 5p."], "values": {"filled_shells": {"Ni 3d": {"electrons_per_atom": 9.0, "centre_eV": -1.49, "lower_mark_eV": -2.8, "upper_mark_eV": -0.7}, "Sb 5s": {"electrons_per_atom": 1.7, "centre_eV": -9.82, "lower_mark_eV": -10.6, "upper_mark_eV": -7.1}, "Sb 5p": {"electrons_per_atom": 4.3, "centre_eV": -3.13, "lower_mark_eV": -4.9, "upper_mark_eV": -0.7}}, "states_at_the_fermi_level_per_eV_per_atom": 0.54, "mean_states_per_eV_per_atom_in_ranges_from_the_fermi_level": {"−1.5 to 0 eV": 1.45, "−0.3 to 0 eV": 0.64, "0 to 0.3 eV": 0.46, "0 to 1.5 eV": 0.24}, "shares_at_the_fermi_level_percent": {"Ni 3d": 48, "Sb 5p": 28, "Ca 3d": 17, "Sb 5s": 1, "the rest": 6}, "states_at_the_fermi_level_per_eV_per_atom_of_its_element": {"Ca 3d": 0.28, "Ni 3d": 0.78, "Sb 5s": 0.019, "Sb 5p": 0.45}}, "structure": {"cell": {"a": 7.335, "b": 4.458, "c": 7.558}, "sites": [["Ca", "4c", 0.0112, 0.25, 0.1987], ["Ni", "4c", 0.3247, 0.25, 0.9195], ["Sb", "4c", 0.1942, 0.25, 0.5936]], "relaxed_in": "r²SCAN", "starting_structure": "a calculated one from the Open Quantum Materials Database"}, "ground_state": {"method": "r²SCAN", "program": "our DFT code", "energy_above_hull_meV_per_atom": 15, "magnetic_order": "none"}, "notes_on_the_results": {"notes": ["Within 1.5 eV of the Fermi level the density of states, per eV and atom and averaged over about 0.1 eV, is highest (3.45) at −1.35 eV. It stays above half of that from −1.73 to −1.18 eV, which reaches beyond those 1.5 eV. Within 1.5 eV of the Fermi level it is lowest (0.065) at +1.20 eV."]}, "run_times": {"this_property": ["Our DFT code, r²SCAN single point with density of states, 2 runs (12 atoms, 200 k-points, 1,215-point k-mesh for the density of states): 33 to 34 s each on 16 vCPUs (AMD EPYC).", "Of these, the runs added for the analysis of the shells (methods run: r²SCAN) used 9.1 vCPU-minutes.", "Of these, the runs added for the analysis of the Fermi level (methods run: r²SCAN) used 8.8 vCPU-minutes.", "A calculation may also rest on runs that weren't added for it."]}}